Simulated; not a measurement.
{"formula": "Rb3HgGe2Br9", "space_group": "P-3m1", "property": "electric field gradients and quadrupole couplings", "method": {"name": "r²SCAN+rVV10", "program": "dft", "known_error": "These runs use's own PAW data, which differ from the ground state's."}, "notes": ["The gradients are for atoms at rest. Vzz is the tensor's principal value of largest size. A coupling is the size of eQVzz/h, for the isotope's tabulated quadrupole moment Q (Stone, IAEA, INDC(NDS)-0833, 2021). A site's number counts its element's sites in the structure's order.", "Spin–orbit coupling is left out, which can move the gradients at and beside Hg. In our tests it moved some heavy elements' by next to nothing, and Bi's in Bi₂Se₃ by over half.", "We haven't compared a gradient at Hg with measurement, so the known error doesn't cover it."], "caution": "The crystal's structure or ground state is in some doubt; see the notes after the results.", "values": {"sites": {"Rb1": {"Vzz_1e21_V_per_m2": -0.033, "asymmetry": 0.0, "isotope": "87Rb", "quadrupole_coupling_size_MHz": 0.106, "highest_NQR_line_MHz": 0.053}, "Rb2": {"Vzz_1e21_V_per_m2": 0.015, "asymmetry": 0.0, "isotope": "87Rb", "quadrupole_coupling_size_MHz": 0.048, "highest_NQR_line_MHz": 0.024}, "Hg": {"Vzz_1e21_V_per_m2": -0.33, "asymmetry": 0.0, "Vzz_axis": "along c", "isotope": "201Hg", "quadrupole_coupling_size_MHz": 3.08, "highest_NQR_line_MHz": 1.54}, "Ge": {"Vzz_1e21_V_per_m2": -0.23, "asymmetry": 0.0, "isotope": "73Ge", "quadrupole_coupling_size_MHz": 1.11, "highest_NQR_line_MHz": 0.185}, "Br1": {"Vzz_1e21_V_per_m2": 30.7, "asymmetry": 0.0, "isotope": "79Br", "quadrupole_coupling_size_MHz": 229, "highest_NQR_line_MHz": 114}, "Br2": {"Vzz_1e21_V_per_m2": 32.4, "asymmetry": 0.0, "isotope": "79Br", "quadrupole_coupling_size_MHz": 242, "highest_NQR_line_MHz": 121}}}, "structure": {"cell": {"a": 7.743, "c": 9.484}, "sites": [["Rb", "1a", 0, 0, 0], ["Rb", "2d", "1/3", "2/3", 0.3354], ["Hg", "1b", 0, 0, 0.5], ["Ge", "2d", "1/3", "2/3", 0.835], ["Br", "3e", 0.5, 0, 0], ["Br", "6i", 0.1687, 0.8313, 0.6696]], "relaxed_in": "r²SCAN+rVV10", "starting_structure": "a calculated one from the Alexandria database"}, "ground_state": {"method": "r²SCAN+rVV10", "program": "dft", "energy_above_hull_meV_per_atom": 35, "magnetic_order": "none"}, "notes_on_the_results": {"notes": ["The remaining notes are on the crystal's structure and ground state.", "At its size, the gap in r²SCAN+rVV10 is typically 20 to 40% too narrow, by our tests, and can be under half the real one."]}, "run_times": {"this_property": ["r²SCAN+rVV10 single point with electric field gradients (15 atoms, 100 k-points): 40 s on 4 vCPUs (Intel Xeon)."]}}